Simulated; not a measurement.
{"series": "the step H in the O vacancy + H on a nearby anion → the vacancy + H₂, in a cell of charge +2, at the O vacancy of amorphous InGa₃Zn₂O₈ in a stack of amorphous Al₂O₃ on amorphous InGa₃Zn₂O₈, by its depth at interface 1, amorphous InGa₃Zn₂O₈ under amorphous Al₂O₃", "what_changes": "its depth, and with it the local bonds and strain, which differ from site to site", "about": "These values are gathered from the members' own records, and the series may have further members that aren't given here. A pair of members is compared in the methods that have both. The methods disagree on it if two put it in opposite orders, each by more than any stated margin, and it's otherwise too close to tell if one is within that margin. Signs are counted likewise. A percentage is null where the mean size is within the margin. Agreement between methods doesn't show that they're right.", "quantities": [{"quantity": "the barrier from the start, in eV", "methods_and_checks": ["Plane-wave PAW DFT, with waves that fade out about a cutoff of 510 eV and end at 561, the one k-point (¼, ¼, ¼) and 0.01 eV of Gaussian smearing. A learned potential proposed each route, and r²SCAN and HSE06 each relaxed its ends and its elastic band, unless a member's note says otherwise. The other hybrids are single points on HSE06's path, and the other functionals on r²SCAN's. Each member has its own lowest route, so the partner atoms can differ, as well as what the series changes. A route has a start and an end. Each is this route's own local minimum, with the reactants or the products side by side, and their lowest form can lie well under it. Against 10 measured activation energies of H₂'s reaction with dangling bonds and of the H's loss, with zero-point terms, HSE06 was 0.35 eV off on average (16% of their size). That missed our marks, but beat predicting no change between like cases. The others' mean misses were: HISS 0.36 eV (17%), r²SCAN 0.39 eV (18%). At the Si and Ge of a channel, its barriers counted from H₂ in the gas were on average 0.33 eV too low (21%), and its energies to free an H atom 0.48 eV too high (18%). Some of the measured barriers count from H₂ dissolved in the oxide, which could move that first error by 0.1 eV (6%) either way. Those are all in Si, SiGe, SiC or SiO₂, and no other material's, passivant's or step's energy was checked."], "members": [{"member": "at a depth of 0.3 Å (O216, which was bonded to one Al, one Ga and one Zn)", "HSE06": 2.01, "HISS": 2.16, "r²SCAN": 1.92}, {"member": "at a depth of 1.1 Å (O117, which was bonded to two Ga and one In)", "note": "In r²SCAN another route's start, with the reactants placed otherwise, lies 0.17 eV under this one's, so the barrier from there is that much higher.", "HSE06": 1.21, "HISS": 1.24, "r²SCAN": 1.12}, {"member": "at a depth of 2.6 Å (O74, which was bonded to two Zn and one Ga)", "note": "In HSE06 and r²SCAN an atom over 5 Å away moves by over 0.4 Å between the ends, so the energies may include a change in the stack itself. The two paths differ in whether Ga39–O72 changes, so some of the functionals' spread may come from that."}, {"member": "at a depth of 4.9 Å (O75, which was bonded to one Ga, one In and one Zn)", "HSE06": 1.07, "HISS": 1.27, "r²SCAN": 0.98}]}, {"quantity": "the reverse barrier, in eV", "methods_and_checks": ["Plane-wave PAW DFT, with waves that fade out about a cutoff of 510 eV and end at 561, the one k-point (¼, ¼, ¼) and 0.01 eV of Gaussian smearing. A learned potential proposed each route, and r²SCAN and HSE06 each relaxed its ends and its elastic band, unless a member's note says otherwise. The other hybrids are single points on HSE06's path, and the other functionals on r²SCAN's. Each member has its own lowest route, so the partner atoms can differ, as well as what the series changes. A route has a start and an end. Each is this route's own local minimum, with the reactants or the products side by side, and their lowest form can lie well under it. Against 10 measured activation energies of H₂'s reaction with dangling bonds and of the H's loss, with zero-point terms, HSE06 was 0.35 eV off on average (16% of their size). That missed our marks, but beat predicting no change between like cases. The others' mean misses were: HISS 0.36 eV (17%), r²SCAN 0.39 eV (18%). At the Si and Ge of a channel, its barriers counted from H₂ in the gas were on average 0.33 eV too low (21%), and its energies to free an H atom 0.48 eV too high (18%). Some of the measured barriers count from H₂ dissolved in the oxide, which could move that first error by 0.1 eV (6%) either way. Those are all in Si, SiGe, SiC or SiO₂, and no other material's, passivant's or step's energy was checked."], "members": [{"member": "at a depth of 0.3 Å (O216, which was bonded to one Al, one Ga and one Zn)", "HSE06": 0.62, "HISS": 0.74, "r²SCAN": 0.6}, {"member": "at a depth of 1.1 Å (O117, which was bonded to two Ga and one In)", "note": "In r²SCAN another route's start, with the reactants placed otherwise, lies 0.17 eV under this one's, so the barrier from there is that much higher.", "HSE06": 0.43, "HISS": 0.45}, {"member": "at a depth of 2.6 Å (O74, which was bonded to two Zn and one Ga)", "note": "In HSE06 and r²SCAN an atom over 5 Å away moves by over 0.4 Å between the ends, so the energies may include a change in the stack itself. The two paths differ in whether Ga39–O72 changes, so some of the functionals' spread may come from that.", "HSE06": 0.2, "HISS": 0.26, "r²SCAN": 0.21}, {"member": "at a depth of 4.9 Å (O75, which was bonded to one Ga, one In and one Zn)", "HSE06": 0.08, "HISS": 0.0, "r²SCAN": 0.14}]}, {"quantity": "the reaction energy, in eV", "methods_and_checks": ["Plane-wave PAW DFT, with waves that fade out about a cutoff of 510 eV and end at 561, the one k-point (¼, ¼, ¼) and 0.01 eV of Gaussian smearing. A learned potential proposed each route, and r²SCAN and HSE06 each relaxed its ends and its elastic band, unless a member's note says otherwise. The other hybrids are single points on HSE06's path, and the other functionals on r²SCAN's. Each member has its own lowest route, so the partner atoms can differ, as well as what the series changes. A route has a start and an end. Each is this route's own local minimum, with the reactants or the products side by side, and their lowest form can lie well under it. Against 10 measured activation energies of H₂'s reaction with dangling bonds and of the H's loss, with zero-point terms, HSE06 was 0.35 eV off on average (16% of their size). That missed our marks, but beat predicting no change between like cases. The others' mean misses were: HISS 0.36 eV (17%), r²SCAN 0.39 eV (18%). At the Si and Ge of a channel, its barriers counted from H₂ in the gas were on average 0.33 eV too low (21%), and its energies to free an H atom 0.48 eV too high (18%). Some of the measured barriers count from H₂ dissolved in the oxide, which could move that first error by 0.1 eV (6%) either way. Those are all in Si, SiGe, SiC or SiO₂, and no other material's, passivant's or step's energy was checked."], "members": [{"member": "at a depth of 0.3 Å (O216, which was bonded to one Al, one Ga and one Zn)", "HSE06": 1.39, "HISS": 1.41, "r²SCAN": 1.32}, {"member": "at a depth of 1.1 Å (O117, which was bonded to two Ga and one In)", "note": "In r²SCAN another route's start, with the reactants placed otherwise, lies 0.17 eV under this one's, so the barrier from there is that much higher.", "r²SCAN": 0.66}, {"member": "at a depth of 2.6 Å (O74, which was bonded to two Zn and one Ga)", "note": "In HSE06 and r²SCAN an atom over 5 Å away moves by over 0.4 Å between the ends, so the energies may include a change in the stack itself. The two paths differ in whether Ga39–O72 changes, so some of the functionals' spread may come from that."}, {"member": "at a depth of 4.9 Å (O75, which was bonded to one Ga, one In and one Zn)", "HSE06": 0.99, "HISS": 1.27, "r²SCAN": 0.83}]}]}